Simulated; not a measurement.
{"formula": "Ho2O2S", "space_group": "P-3m1", "property": "surface energy and band edges", "of": {"face": "(1 0 -1 0)", "termination": "half a plane of S, with HoO at 1.09 Å beneath it as cut"}, "method": {"name": "r²SCAN on a slab, with HSE06 for the band edges that are marked so", "program": "our DFT code", "known_error": "In our tests on ten faces, ionisation energies were on average 0.4 eV off in HSE06 and 0.8 in r²SCAN, and up to 1.1 and 1.7 too low (MgO), and seven faces' affinities 0.3 and 0.4 eV off on average, and up to 0.9 and 1.2; the surface energy is untested."}, "notes": ["The band edges are the crystal's own, and leave out the face's states in the gap.", "The cut leaves half of one plane on each side, and a face that ends in a whole plane can have very different values.", "The cut breaks 12.2 Ho–S (2.86 Å) and 8.1 Ho–O (2.25 Å) bonds per nm², for the two new faces together.", "The band edges leave out the 4f levels of Ho, which may really lie in the gap and set the ionisation energy or the affinity.", "The slab is bare and stoichiometric. A learned potential (PET-OMat) chose its cut and starting positions, from which r²SCAN relaxed it, with its middle held. A reconstruction may have been missed.", "The remaining notes are on the crystal's structure and ground state.", "Ho is calculated as trivalent, with its 4f electrons held in the core, so their moment and levels are left out. Its PAW file is pslibrary's, regenerated with an added f projector that was set by agreement with VASP.", "The gap in r²SCAN is usually too narrow, but the 4f levels that are left out, above all Pr's and Tb's, can really lie inside a wide gap, and make the real one narrower still."], "caution": "The crystal's structure or ground state is in some doubt; see the notes after the results.", "values": {"surface_energy_J_per_m2": 1.37, "ionisation_energy_eV": 6.29, "electron_affinity_eV": 2.88, "ionisation_energy_hse06_eV": 6.68, "electron_affinity_hse06_eV": 2.56, "gap_at_face_eV": 3.13, "filled_surface_states_above_valence_top_eV": 0.28, "tensile_surface_stress_averaged_over_directions_N_per_m": 0.0, "outer_atoms_move_out_from_slab_middle_A": {"S": 0.06}}, "structure": {"cell": {"a": 3.761, "c": 6.551}, "sites": [["Ho", "2d", "1/3", "2/3", 0.2834], ["O", "2d", "1/3", "2/3", 0.6289], ["S", "1a", 0, 0, 0]], "relaxed_in": "r²SCAN", "starting_structure": "a calculated one from the Materials Project", "slab": {"atoms": 70, "thickness_A": 22.8, "surface_cell": {"a": 7.52, "b": 7.55, "gamma": 60.1}}}, "ground_state": {"method": "r²SCAN", "program": "our DFT code", "energy_above_hull_meV_per_atom": 0, "magnetic_order_without_4f_moments": "none"}, "notes_on_the_results": {"notes": ["The remaining notes are on the crystal's structure and ground state.", "Learned potentials relaxed some other structures of this formula and put them higher, and DFT didn't calculate them, so one may still be lower."]}, "run_times": {"this_property": ["The learned potential PET-OMat, first guess at the structure, which DFT may not use (5 atoms): 8 s on 4 vCPUs (AMD EPYC).", "The learned potential PET-OMat, screening and relaxations of candidate slabs, 3 runs (at most 128 atoms): from 16 s (1 face) to 3.4 min (12 faces) on 16 vCPUs (AMD EPYC), summing to 4.4 min.", "Our DFT code, r²SCAN relaxation in a fixed cell, 4 runs (cell with vacuum): from 15 s (25 atoms, 15 k-points, 5 steps) to 32 s (70 atoms, 9 k-points, 4 steps) on 16 vCPUs (AMD EPYC), summing to 98 s.", "Our DFT code, r²SCAN relaxation in a fixed cell, 2 runs (25 k-points, cell with vacuum): 8 s (10 atoms, 3 steps) and 12 s (15 atoms, 2 steps) on 4 vCPUs (AMD EPYC).", "Our DFT code, r²SCAN single point, 8 runs: from 5 s (5 atoms, 144 k-points) to 35 s (25 atoms, 18 k-points, cell with vacuum) on 4 vCPUs (AMD EPYC), summing to 1.7 min.", "Our DFT code, r²SCAN single point, 4 runs (cell with vacuum): from 14 s (50 atoms, 4 k-points) to 25 s (70 atoms, 9 k-points) on 16 vCPUs (AMD EPYC), summing to 78 s.", "Our DFT code, r²SCAN single point with band energies, 2 runs (cell with vacuum): 43 s (35 atoms, 18 k-points, bands at 32 k-points) and 58 s (70 atoms, 9 k-points, bands at 20 k-points) on 16 vCPUs (AMD EPYC).", "Our DFT code, r²SCAN single point with band energies, 3 runs: from 5 s (5 atoms, 75 k-points, bands at 1 k-point) to 15 s (15 atoms, 36 k-points, bands at 16 k-points, cell with vacuum) on 4 vCPUs (AMD EPYC), summing to 25 s.", "Our DFT code, HSE06 single point with band energies (5 atoms, 75 k-points, bands at 3 k-points): 19 s on 16 vCPUs (AMD EPYC).", "Our DFT code, HSE06 single point, 3 runs (cell with vacuum): from 17 s (10 atoms, 16 k-points) to 20 min (50 atoms, 4 k-points) on 16 vCPUs (AMD EPYC), summing to 24 min.", "Together these used 9.1 vCPU-hours.", "These runs were for 3 cuts of its faces together."]}}